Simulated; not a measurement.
{"material": "amorphous Y₂O₃", "defect": "Sc in place of Y", "method": "These results are calculated by density functional theory, in the hybrid HSE06 unless a key names another functional. The film is modelled by 6 periodic cells, with no surface, which were chosen from 12 for a low energy and a wide gap. First the learned potential PET-MAD-S 1.6 quenched them from the melt at about 600 K/ps, with springs to keep hot anions from pairing. r²SCAN then aged each by keeping whichever of over 100 local disturbances lowered it, and r²SCAN+rVV10 relaxed it to zero stress. Plain r²SCAN then relaxed its atoms once more. Each site is a random Y atom of a cell. The film only relaxes about the defect, and isn't melted or annealed with it, so an impurity that was there during growth may be bonded otherwise. Our plane-wave PAW DFT code relaxed each charge at fixed volume and spin, first in r²SCAN (500 eV) from distorted starts and from the neighbouring charges' structures, and then in HSE06 (450 eV) from the best of those, at the k-point (¼, ¼, ¼), with Γ too for the band edges. Spin–orbit coupling and zero-point motion are left out. Charged cells have Kumagai and Oba's correction, and vertical levels that of Gake et al., both in our own code, with the film's dielectric constants from perturbation theory in r²SCAN, at Γ in one to three of its cells.", "known_error": "In our tests, mostly on vacancies, H and main-group guests in oxides and nitrides, a site's thermodynamic level in HSE06 moved by 0.05 eV in VASP at the same structures (root mean square), by 0.2 in a cell four times as large, and by 0.2 with 60% more starts, which moved a mean of six sites by 0.1. Most hardly moved, and a few by 1 eV or more. Those starts moved HSE06's vertical levels by 0.4 eV, and formation energies in both HSE06 and r²SCAN by 0.2, apart from two sites in Si₃N₄. Where we compared them, HSE06's gaps of such cells lay from about 1.5 eV under measured ones (SiO₂ and AlN) to about 1 over (Nb₂O₅), so whether a level near an edge is in a real film's gap isn't settled.", "check_against_measurements": "In HSE06, eleven vertical levels in amorphous oxides were 0.9 eV from measured absorption, photoemission and detrapping energies (root mean square), which misses our bar of 0.6, though an absorption also has the attraction that these leave out. The error in a change was 1.2 eV, against 2.1 for predicting none. HSE06's thermodynamic levels in two silicate glasses failed against redox potentials in melts: under 80% of pairs were in order, and changes were worse than predicting none. A melt compensates each charge and these cells don't, and the errors follow the defect's charge, by about 1 eV for each unit.", "definitions": "A level is the Fermi level at which two relaxed charges are equal in energy, whatever barrier lies between them. A vertical level keeps the atoms of its first charge, and has no attraction between electron and hole. Each method's edges are its own highest filled and lowest empty levels of the same cell with nothing added. They can be tail states, and they and the film's own traps can lie on the miscoordinated atoms that a fast quench leaves. U is the level at which a charge gains an electron less that at which it loses one. It is given only at sites where every carrier is on or beside the defect, and the spin on the Sc changes in both steps with no bond between anions made or broken, so its mean needn't be the difference of the mean levels. A carrier counts as spread if under about half of it lies in a sphere of 15 atoms' volume. So small a cell can't hold a shallow, hydrogen-like state. A state with no unpaired electron is spin-restricted. Each method has its own state of each charge, which is the lowest that it found, except that one with a spread carrier has to be 0.7 eV lower to count, and one with a carrier trapped elsewhere 0.5 eV. Charges that weren't tried can be lower, as the film itself can trap further carriers. A bond is any contact within 0.45 Å of the covalent radii's sum that no third atom bridges at over 80°. Formation energies have the Fermi level at the method's own valence edge, and exchange atoms with hcp Sc and hcp Y. They leave out what the glass itself gained, where undoing the defect shows a gain. If the Sc held all the change, its formal valence would be the charge plus 3. An atom's spin or share is that in its Voronoi cell.", "charges_tried": ["+1", "0", "−1"], "site": "4 of 6", "place_angstrom": [10.78, 4.19, 3.5], "bonds_of_the_Y_that_was_there_in_r2scan": "O at 2.15, O at 2.23, O at 2.26, O at 2.35, O at 2.36, O at 2.44 Å", "the_host_cells_atoms_by_number_of_bonds_in_r2scan": {"O": {"3": 7, "4": 48, "5": 8}, "Y": {"5": 6, "6": 29, "7": 7}}, "structure_before_relaxing_made_from_the_r2scan_host": {"lattice_angstrom": [[11.594, -0.158, -0.03], [-0.158, 11.712, -0.091], [-0.03, -0.091, 11.628]], "positions_angstrom": {"O1": [4.39, 6.68, 3.9], "O2": [10.88, 5.79, 2.07], "O3": [1.93, 5.05, 7.48], "O4": [9.68, 0.1, 11.37], "O5": [0.72, 8.98, 9.62], "O6": [5.37, 1.79, 9.56], "O7": [0.29, 10.9, 3.52], "O8": [0.18, 8.76, 1.19], "O9": [7.73, 2.77, 11.01], "O10": [10.01, 2.57, 5.03], "O11": [1.14, 5.57, 4.32], "O12": [6.66, 1.87, 1.87], "O13": [0.48, 2.6, 2.66], "O14": [7.68, 0.02, 6.76], "O15": [8.54, 6.79, 9.41], "O16": [3.58, 3.66, 2.06], "O17": [2.38, 5.71, 10.26], "O18": [1.54, 11.53, 9.18], "O19": [6.56, 8.72, 9.88], "O20": [8.72, 8.84, 0.97], "O21": [1.76, 1.7, 5.58], "O22": [1.97, 10.77, 6.44], "O23": [4.76, 10.24, 6.23], "O24": [10.82, 11.15, 5.95], "O25": [6.28, 10.77, 0.53], "O26": [9.21, 3.2, 2.23], "O27": [9.63, 9.56, 9.36], "O28": [0.84, 0.33, 0.73], "O29": [6.23, 0.5, 4.26], "O30": [7.48, 0.05, 9.66], "O31": [5.68, 4.64, 11.5], "O32": [7.42, 6.74, 3.65], "O33": [5.56, 7.8, 0.81], "O34": [5.82, 6.02, 9.13], "O35": [4.19, 10.88, 9.27], "O36": [10.77, 8.25, 3.87], "O37": [3.43, 8.11, 9.63], "O38": [5.31, 9.52, 3.33], "O39": [3.22, 0.29, 3.03], "O40": [2.27, 8.83, 3.68], "O41": [8.28, 9.53, 3.79], "O42": [7.39, 3.72, 4.83], "O43": [11.19, 6.35, 10.61], "O44": [7.76, 6.03, 6.47], "O45": [10.81, 8.04, 6.69], "O46": [4.17, 4.03, 8.59], "O47": [10.67, 3.0, 10.52], "O48": [2.32, 2.97, 11.19], "O49": [10.62, 0.36, 8.65], "O50": [9.75, 0.49, 2.88], "O51": [7.94, 8.93, 6.53], "O52": [10.19, 5.5, 5.2], "O53": [8.29, 3.45, 8.44], "O54": [8.42, 5.64, 0.22], "O55": [2.51, 6.45, 1.53], "O56": [10.79, 5.18, 8.13], "O57": [5.07, 7.06, 6.66], "O58": [4.27, 4.22, 5.29], "O59": [1.73, 2.42, 8.47], "O60": [4.15, 0.89, 0.37], "O61": [2.11, 7.94, 6.68], "O62": [3.02, 9.3, 0.65], "O63": [4.23, 1.31, 7.05], "Y64": [3.68, 6.21, 8.37], "Y65": [5.33, 0.02, 2.38], "Y66": [9.11, 1.6, 9.6], "Y67": [3.55, 0.23, 5.35], "Y68": [3.92, 8.02, 2.21], "Y69": [0.77, 7.26, 2.89], "Y70": [1.0, 4.16, 9.49], "Y71": [9.22, 10.59, 7.34], "Y72": [4.72, 9.48, 10.86], "Y73": [3.13, 3.23, 6.86], "Y74": [3.54, 4.79, 0.21], "Y75": [6.14, 3.82, 9.36], "Y76": [6.92, 7.51, 7.88], "Y77": [3.85, 8.34, 5.41], "Y78": [7.03, 8.42, 2.4], "Y79": [6.1, 5.54, 5.08], "Y80": [0.47, 6.19, 6.41], "Y81": [2.49, 9.68, 8.36], "Y82": [11.37, 10.82, 10.29], "Y83": [10.52, 1.73, 1.11], "Y84": [9.99, 10.01, 2.58], "Y85": [6.73, 6.69, 10.93], "Y86": [9.45, 4.77, 9.9], "Y87": [1.67, 7.62, 11.09], "Y88": [0.85, 0.73, 7.45], "Y89": [3.23, 1.34, 9.87], "Y90": [10.04, 7.06, 0.66], "Y91": [11.47, 1.03, 4.34], "Y92": [8.06, 10.09, 10.83], "Y93": [8.01, 1.88, 3.8], "Y94": [0.48, 9.55, 5.36], "Y95": [1.67, 10.49, 1.93], "Y96": [2.44, 1.93, 1.51], "Y97": [6.29, 1.05, 11.37], "Y98": [8.94, 4.13, 6.38], "Y99": [6.71, 10.37, 5.14], "Y100": [7.39, 3.91, 1.21], "Y101": [3.11, 4.91, 3.69], "Y102": [10.52, 7.62, 8.84], "Y103": [9.03, 7.47, 5.1], "Y104": [5.82, 0.15, 8.03], "Sc105": [10.78, 4.19, 3.5]}}, "gap_in_hse06_ev": 5.15, "gap_in_r2scan_ev": 4.18, "levels": [{"charges": "+1/0", "above_valence_edge_in_hse06_ev": 0.89, "below_conduction_edge_in_hse06_ev": 4.26, "above_valence_edge_in_r2scan_ev": 0.23, "notes_on_hse06": ["Here a carrier lies mainly on the film's atoms beyond the defect's first neighbours at charge +1, in a trap that the film has anyway or that the defect made."]}, {"charges": "0/−1", "above_valence_edge_in_hse06_ev": 4.77, "below_conduction_edge_in_hse06_ev": 0.38, "above_valence_edge_in_r2scan_ev": 3.96, "notes_on_hse06": ["Here a carrier lies mainly on the film's atoms beyond the defect's first neighbours at charge −1, in a trap that the film has anyway or that the defect made."]}], "states_in_hse06": [{"charge": "+1", "unpaired_electrons": 1, "carriers": "some trapped elsewhere in the film", "lowest_of_the_charges_tried_at_fermi_levels": "below 0.89 eV", "formation_energy_in_r2scan_ev": 0.06, "correction_included_in_hse06_ev": 0.02, "bonds_of_the_added_Sc": "O at 2.01, O at 2.11, O at 2.14, O at 2.24, O at 2.28, O at 2.43 Å", "atoms_with_most_spin": [{"atom": "O46", "spin": 0.66, "from_the_added_atom_angstrom": 7.2, "bonds": "Y at 2.17, Y at 2.27, Y at 2.31 Å"}, {"atom": "O34", "spin": 0.29, "from_the_added_atom_angstrom": 7.7, "bonds": "Y at 2.19, Y at 2.28, Y at 2.31, Y at 2.36 Å"}], "other_minima": [{"uncorrected_energy_over_this_in_hse06_ev": 0.52, "unpaired_electrons": 1, "carriers": "on or beside the defect"}, {"uncorrected_energy_over_this_in_hse06_ev": 0.83, "unpaired_electrons": 1, "carriers": "on or beside the defect"}], "unpaired_electrons_tried_in_either_method": [1], "starts": {"HSE06": 3, "r²SCAN": 8}, "largest_force_ev_per_angstrom": 0.023, "relaxed_positions_of_atoms_that_moved_over_0.15_angstrom": {"O29": [6.39, 0.45, 4.17], "O46": [4.45, 4.26, 8.4], "O59": [1.93, 2.38, 8.5], "O61": [2.27, 7.81, 6.84], "O63": [4.36, 1.33, 6.88], "Y64": [3.56, 6.35, 8.28], "Y75": [6.29, 3.75, 9.41], "Y89": [3.19, 1.22, 10.02]}}, {"charge": "0", "unpaired_electrons": 0, "lowest_of_the_charges_tried_at_fermi_levels": "above 0.89 eV and below 4.77 eV", "formation_energy_in_r2scan_ev": 0.29, "bonds_of_the_added_Sc": "O at 2.01, O at 2.10, O at 2.14, O at 2.23, O at 2.29, O at 2.43 Å", "unpaired_electrons_tried_in_either_method": [0], "starts": {"HSE06": 1, "r²SCAN": 11}, "largest_force_ev_per_angstrom": 0.03, "relaxed_positions_of_atoms_that_moved_over_0.15_angstrom": {"O29": [6.39, 0.46, 4.17], "O46": [4.27, 4.09, 8.44], "O61": [2.21, 7.83, 6.79]}}, {"charge": "−1", "unpaired_electrons": 1, "carriers": "some trapped elsewhere in the film", "lowest_of_the_charges_tried_at_fermi_levels": "above 4.77 eV", "formation_energy_in_r2scan_ev": 4.25, "correction_included_in_hse06_ev": 0.15, "bonds_of_the_added_Sc": "O at 2.00, O at 2.12, O at 2.19, O at 2.21, O at 2.22, O at 2.31 Å", "atoms_with_most_spin": [{"atom": "Y69", "spin": 0.24, "from_the_added_atom_angstrom": 3.3, "bonds": "O at 2.16, O at 2.23, O at 2.32, O at 2.38, O at 2.42, O at 2.46 Å"}, {"atom": "Y80", "spin": 0.21, "from_the_added_atom_angstrom": 3.6, "bonds": "O at 2.16, O at 2.32, O at 2.32, O at 2.35, O at 2.44, O at 2.54 Å"}, {"atom": "Y94", "spin": 0.16, "from_the_added_atom_angstrom": 5.6, "bonds": "O at 2.21, O at 2.26, O at 2.28, O at 2.28, O at 2.28, O at 2.60 Å"}], "other_minima": [{"uncorrected_energy_over_this_in_hse06_ev": 0.13, "unpaired_electrons": 1}], "unpaired_electrons_tried_in_either_method": [1], "starts": {"HSE06": 2, "r²SCAN": 8}, "largest_force_ev_per_angstrom": 0.01, "relaxed_positions_of_atoms_that_moved_over_0.15_angstrom": {"O2": [10.87, 5.7, 2.23], "O11": [1.07, 5.25, 4.31], "O22": [1.91, 10.61, 6.47], "O29": [6.37, 0.48, 4.19], "O36": [10.64, 8.29, 3.77], "O46": [4.29, 4.08, 8.4], "O61": [2.34, 7.76, 7.07], "Y67": [3.46, 0.11, 5.35], "Y69": [0.75, 7.19, 3.09], "Y77": [3.73, 8.27, 5.52], "Y90": [10.08, 7.03, 0.81]}}]}